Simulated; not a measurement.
{"step": "Ni(iPr-amd)* → Ni* + iPr-amd*", "abbreviations": {"iPr-amd": "N,N'-diisopropylacetamidinate, C8H17N2"}, "face": "NiSi(010)", "about": "Part of a network of reactions for the thermal atomic layer deposition of NiSi on itself. The slab was cut from the crystal at rev-vdW-DF2's lattice (a = 5.156, b = 3.364, c = 5.600 Å), and is 6.7 Å thick, with its lowest 40% of atoms held and Ni and Si outermost. In rev-vdW-DF2 its surface energy is 16% above that of the lowest face that was tried, (111), at chemical potentials midway between those of the film's equilibria with its two neighbouring solids. In rev-vdW-DF2's tests of this slab with Cl, CO and an adatom, a finer k-mesh than the energies' moved an energy of adsorption by up to 0.01 eV (0.9%), a wider cell (where the site was the same) by 0.05 eV (3.9%), and more held layers by 0.03 eV (2.3%), where the percentages are of those energies' mean size. Large adsorbates in the wide cell also shift the top atoms sideways, by up to 0.5 Å, which those tests don't cover. ", "method": "Plane-wave PAW DFT in our DFT code. rev-vdW-DF2 made the structures and vibrations, from starts that learned potentials proposed, and r²SCAN+rVV10, optB88-vdW and RPBE are single points on those structures. optB88-vdW is close kin to rev-vdW-DF2, so their agreement shows little, and RPBE has no dispersion, so it binds large fragments too weakly. A star marks what is adsorbed. Each fragment is alone in its cell on a clean face, where a film that grows is crowded and rough. Energies are electronic, with no zero-point energy unless they say so. The slab is Ni60Si60, with its lowest 48 atoms held, in a cell of 1.73 nm² by 25 Å, with a dipole correction. Its k-mesh is 2×2 shifted for structures and 3×3 shifted for energies, which are extrapolated from a Gaussian smearing of 0.2 eV. Each energy had a search for lower electronic states. rev-vdW-DF2's also tested for a magnet, and the other methods have spin only where it found one. Wavenumbers are with the slab held still, so by the reduced mass the stretch of a bond to one of its atoms is too low, by up to about half where that atom is much the lighter. Reactants and products are each at their lowest found, and apart, from runs that aren't among those timed here. Atoms count as bonded within 1.22 times the sum of their covalent radii plus 0.1 Å, and hollows of different stacking aren't told apart.", "search": "The learned potential PET-MAD began 32 scans, and refined the lowest, which it also tried at 24 other places. Another learned potential climbed from 32 copies of the lowest tops. DFT tried 3 of the lowest paths, and a lower one may exist. Moves between sites and conformers are taken to be faster than the step. One calculator jumped between all these structures, which is the likely cause of any warning on its trajectory's energy.", "known_errors": ["Against 15 barriers of small molecules on Ru, Rh, Ir and NiAl, derived from measurements (three are those of functionals that match molecular beams, one of them RPBE), the mean absolute error was 0.41 eV (46% of the mean size) in rev-vdW-DF2, 0.50 (55%) in r²SCAN+rVV10, 0.35 (39%) in optB88-vdW and 0.16 (18%) in RPBE. On average rev-vdW-DF2 put the 7 from the gas 0.56 eV (77%) too low, the 5 splittings on the surface 0.29 eV (31%) too low and the 3 recombinations 0.28 eV (22%) too high. In rev-vdW-DF2, 29 differences between them of over 0.2 eV (0.87 on average) were 58% off, and 86% had the right sign. So rev-vdW-DF2 missed our pass mark (0.2 eV and 25%, with differences under 50% off and 85% right in sign). RPBE met it. Trends between faces are barely tested. No measured case had a halogen, a precursor or a large ligand, or was on Mo or a silicide.", "In all 26 whole reactions that were checked against tabulated enthalpies (of metal halides, carbonyls and RuO₄), all four methods put the way from the gaseous precursor to the film too far uphill, by a mean 1.6 to 1.9 eV a molecule (47% to 57% of the mean size). Their spread doesn't show this error, and how it's shared among the steps is unknown.", "A random 162 steps were searched again on PET-MAD alone, about three times as hard and from another seed. In rev-vdW-DF2 its top was over 0.1 eV lower (about 14% of a typical barrier) in 24, and that much higher in 11. Only 10 of the lower ones were converged saddles that lead to the products, and those were at most 0.5 eV lower.", "As a test of the program alone, VASP made r²SCAN+rVV10 single points on the same structures for 1099 steps of smaller fragments without spin. Its barriers differed from our DFT code's by a mean 0.004 eV (0.6% of their mean size), and by at most 0.03."], "outcome": "The top is a saddle that was converged on DFT's forces, with a negative curvature along its mode. DFT relaxations from its two sides gave the structures before and after it. Those could stop at 0.05 eV/Å, so either may be a shelf and no true minimum.", "top_above_the_reactants_eV": {"r²SCAN+rVV10": 1.1, "optB88-vdW": 0.87}, "reaction_energy_eV": {"rev-vdW-DF2": -0.06, "r²SCAN+rVV10": -0.13, "optB88-vdW": -0.14, "signs": "differ, but only by RPBE's"}, "rates": {"about": "By transition-state theory, at kT/h over the highest in free energy of the top and the two sides, with no tunnelling, diffusion or count of equivalent paths. Where two fragments meet, a constant is per site, and is to be multiplied by both coverages. The adsorbate's atoms vibrate harmonically on a rigid slab, with imaginary modes and those under 50 cm⁻¹ raised to that, which understates the entropy of what is loosely bound.", "°C": [200, 300, 400], "forward": {"rev-vdW-DF2_zero_point_change_to_the_top_eV": -0.03, "rev-vdW-DF2_prefactor_over_the_top_at_300_°C_per_s": "5.1e+12", "log10_rate_constant_per_s": {"rev-vdW-DF2": [2.6, 4.4, 5.6], "r²SCAN+rVV10": [1.3, 3.3, 4.7], "optB88-vdW": [3.7, 5.3, 6.4], "RPBE": [-0.5, 1.9, 3.5], "range": [4.2, 3.4, 2.9], "range_without_RPBE": [2.4, 2.0, 1.7]}}, "backward": {"rev-vdW-DF2_zero_point_change_to_the_top_eV": -0.05, "rev-vdW-DF2_prefactor_over_the_top_at_300_°C_per_s": "6.2e+12", "log10_rate_constant_per_s": {"rev-vdW-DF2": [2.1, 4.0, 5.3], "r²SCAN+rVV10": [0.1, 2.3, 3.9], "optB88-vdW": [2.4, 4.2, 5.5], "RPBE": [2.2, 4.0, 5.4], "range": [2.3, 1.9, 1.6], "range_without_RPBE": [2.3, 1.9, 1.6]}}}, "in_rev-vdW-DF2": {"apart": {"Ni(iPr-amd)*": "Ni to 3 Ni and 3 Si; N to 1 Ni; N to 1 Si", "Ni*": "Ni to 4 Ni and 3 Si", "iPr-amd*": "N to 1 Si (×2)"}, "along_the_path": {"before": {"eV_against_the_top_on_the_structures_mesh": -0.65, "parting_Ni1–N7_Å": 2.22, "bonded": "Ni to 4 Ni and 3 Si; N to 1 Si (×2)"}, "top": {"eV_against_the_top_on_the_structures_mesh": 0.0, "parting_Ni1–N7_Å": 3.81, "bonded": "Ni to 4 Ni and 3 Si; N to 1 Si"}, "after": {"eV_against_the_top_on_the_structures_mesh": -0.22, "parting_Ni1–N7_Å": 4.36, "bonded": "Ni to 4 Ni and 3 Si; N to 1 Ni; N to 1 Si"}}, "at_the_top": {"bonds_to_the_slab_Å": {"Ni1–Si(s)": [2.18, 2.19, 2.34], "Ni1–Ni(s)": [2.4, 2.57, 2.57, 2.65], "N18–Si(s)": [1.83]}, "own_bonds_Å": {"C2–C6": 1.51, "C6–N7": 1.33, "N7–C8": 1.49, "C8–C10": 1.53, "C8–C14": 1.53, "C6–N18": 1.36, "N18–C19": 1.5, "C19–C21": 1.53, "C19–C25": 1.53}, "bader_charge_e": -1.11, "bader_charges_e": {"Ni1": -0.37, "C2": 0.02, "C6": 1.0, "N7": -1.1, "C8": 0.31, "C10": 0.01, "C14": 0.02, "N18": -1.4, "C19": 0.29, "C21": 0.02, "C25": 0.02}, "work_function_eV": {"clean": 5.02, "with_it": 4.13}, "d_band_centre_of_the_bonded_atoms_when_clean_eV": -2.02, "largest_move_of_a_slab_atom_Å": 0.32, "wavenumbers_cm-1": "46i 53 56 72 90 99 116 144 149 167 173 179 194 215 216 238 242 256 277 294 335 403 410 428 440 468 571 577 690 748 802 864 896 902 904 933 936 989 1005 1019 1103 1109 1113 1127 1147 1162 1272 1274 1294 1329 1342 1349 1356 1368 1372 1400 1412 1422 1424 1431 1435 1440 1442 1445 1454 1466 1473 2700 2704 2921 2934 2939 2942 2972 2986 2997 2998 3003 3005 3010 3026 3030 3090 3129", "structure_Å": "Ni1 0.00 0.00 0.44; C2 1.28 3.13 4.08; H3 2.29 3.30 4.45; H4 0.63 3.90 4.50; H5 0.95 2.15 4.47; C6 1.22 3.11 2.57; N7 0.13 3.51 1.92; C8 -1.09 3.92 2.67; H9 -1.84 4.04 1.84; C10 -1.02 5.30 3.32; H11 -2.05 5.69 3.44; H12 -0.55 5.31 4.31; H13 -0.48 6.01 2.68; C14 -1.72 2.85 3.57; H15 -1.25 2.77 4.56; H16 -2.78 3.10 3.72; H17 -1.68 1.86 3.08; N18 2.29 2.62 1.90; C19 3.55 2.20 2.60; H20 4.15 1.79 1.75; C21 3.42 1.02 3.55; H22 2.74 0.26 3.13; H23 4.41 0.55 3.67; H24 3.07 1.28 4.56; C25 4.40 3.37 3.10; H26 5.40 2.99 3.37; H27 4.53 4.11 2.29; H28 3.99 3.89 3.97; Si(s) 0.71 -0.76 -1.65; Ni(s) -1.53 0.03 -1.62; Ni(s) 0.69 1.56 -1.49; Si(s) -0.97 1.95 0.17; Si(s) -1.29 -1.72 0.11; Ni(s) 1.02 -2.38 -0.11; Ni(s) 2.34 -0.16 -0.09; Si(s) 2.34 2.11 0.14"}}, "notes": ["Whatever has over nine atoms other than H is in a wider cell than the rest. Each energy is taken against its own cell's clean slab."], "run_times": ["a search for a fragment's poses with the learned potential PET-MAD (148 atoms): 2,400 s on 16 vCPUs (Intel Xeon).", "a search for a step's saddles with the learned potential PET-MAD (148 atoms): 4,368 s on 16 vCPUs (Intel Xeon).", "rev-vdW-DF2 search for a saddle and its ends in our DFT code, with the learned potential PET-MAD choosing the steps, 2 runs (148 atoms): 2,395 to 10,947 s each on 16 vCPUs (Intel Xeon).", "rev-vdW-DF2 relaxation of a slab in our DFT code (120 atoms): 128 s on 16 vCPUs (Intel Xeon).", "rev-vdW-DF2 single point on a slab in our DFT code, with a search for lower electronic states, 3 runs (120 to 148 atoms): 95 to 1,325 s each on 16 vCPUs (Intel Xeon).", "r²SCAN+rVV10 single point on a slab in our DFT code, with a search for lower electronic states, 2 runs (120 to 148 atoms): 472 to 908 s each on 16 vCPUs (Intel Xeon).", "optB88-vdW single point on a slab in our DFT code, with a search for lower electronic states, 2 runs (120 to 148 atoms): 124 to 494 s each on 16 vCPUs (AMD EPYC, Intel Xeon).", "RPBE single point on a slab in our DFT code, with a search for lower electronic states, 2 runs (120 to 148 atoms): 101 to 119 s each on 16 vCPUs (Intel Xeon).", "searches for saddles and their ends with a learned potential, and not DFT (148 atoms): 61 s on one shared H100.", "rev-vdW-DF2 force constants of an adsorbate by finite differences in our DFT code, 5 runs (148 atoms): 1,814 to 3,298 s each on 16 vCPUs (Intel Xeon)."]}